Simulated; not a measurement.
{"property": "formation energy and charge levels of a defect in a 2D semiconductor or insulator", "host": "monolayer GaTe (GaSe type)", "formula": "GaTe", "defect": "P on a site of Te", "symbol": "P_Te", "series": ["Atoms on a site of Te, in monolayer GaTe, with what is put in changing", "Monolayers with P on the site of an anion, with the host changing"], "method": "Plane-wave PAW DFT in our DFT code, on a free-standing monolayer that repeats only in its plane, with no symmetry and no vibrations. r²SCAN+rVV10 made 63 rough relaxations in a cell of 36 sites at one k-point, from different sites, remade bonds, random moves and net spins, and from the lowest neutral shapes among 120 relaxations in the learned potential PET-MAD and in another. r²SCAN+rVV10 relaxed the lowest few at each charge in the main cell of 144 sites at Γ, and HSE06, which has no dispersion here, relaxed the lowest few of those, and each charge's shape at the next. r²SCAN+rVV10 also tried HSE06's lowest. rev-vdW-DF2 relaxed only r²SCAN+rVV10's lowest, or failing that HSE06's. Each of these three functionals has its own lattice, which is held. Forces were brought under 0.025 eV/Å. The charges from −2 to +2 were tried. The screened hybrid is a single point on HSE06's structure. It is r²SCAN with a share of exact exchange that follows the sheet's calculated screening, from 11% at short range to 100% at long range. Spin–orbit coupling is only in the values that name it, which are single points with any moment along the normal. Each listed charge's lowest state in the main cell was tested by our DFT code's search for lower electronic states. A charged cell is corrected to a lone defect by our own form of the dielectric-slab correction (after Komsa and others, Phys. Rev. X 4, 031044), with r²SCAN+rVV10's static polarisabilities and the far atoms' potentials.", "lab_check_and_known_error": "This kind missed its lab check for levels, sites and ionisation energies, and passed it for the type of doping. The levels were measured by tunnelling in Mo and W dichalcogenides on substrates, while these sheets are free, and are themselves uncertain by 0.1 to 0.35 eV. With spin–orbit shifts added, HSE06's one-electron levels missed 21 measured depths by 0.30 eV on average (14% of the gap, against a mark of 10%), mostly by being shallower, and ordered 87% of clearly different pairs rightly. Its charge transition levels missed 12 by 0.29 eV (15%), the screened hybrid's by 0.27 (14%), and both ordered only 55% rightly. HSE06 had the measured type of doping in 24 of 26 cases, and the site, shape or spin in 10 of 14, some of them measured on thicker crystals, and two hosts' ionisation energies missed by 3% on average. Before doubtful measurements were set aside those were 25 of 29, 10 of 15 and, for three hosts, 6%. No formation energy was checked against a measurement. In r²SCAN+rVV10, and mostly in Mo and W dichalcogenides, a cell about twice as large moved formation energies and levels by 0.02 eV on average (under 1% of the mean energy or gap), though a shallow carrier's can move by 0.2. In that functional VASP repeated 49 formation energies to 0.02 eV on average (0.7% of their mean size), and 99 levels to under 0.01 eV (0.3% of the gap). In 59 cases from across this kind, a search with three times the starts found an HSE06 state that was over 0.1 eV lower (4% of a typical gap) at 10 of 195 charges, by up to 0.85 eV, though at none in a Mo or W dichalcogenide.", "definitions": "A defect counts as named while its guests stay near their sites and no other atom leaves its own by most of a bond. Other defects of the same atoms, such as swaps, weren't searched in full. Charge transition levels are thermodynamic, between the lowest shapes and spins found at each charge, and include the weakly screened energy of charging a sheet in vacuum. Of the band gaps, only the screened hybrid's and G₀W₀'s have that energy too, so a level just beyond another method's edge (a negative depth) can be inside a free sheet's gap. The screened hybrid's depths can be a few tenths of an eV too large, as its gap is mostly wider than G₀W₀'s and lacks spin–orbit coupling. A substrate or a dielectric would narrow the gap, and make donors and acceptors shallower. A carrier spreads over the cell if its mean weight on the outer half of the atoms is over 60% of that on all. A charge that is only such a carrier isn't counted, and a method that doesn't hold a charge has no value for its levels. A defect that is positive at mid-gap acts as a donor, and one that is negative as an acceptor, while a neutral one may still be a deep trap. There two charges are given where a level lies within 0.1 eV, and a neutral defect's spread carrier counts as given up. The screening length is 2π times the in-plane polarisability. One-electron levels are Kohn–Sham eigenvalues above that method's valence band, aligned by the far atoms with no charge correction. They're among the ten bands on either side of the last filled one, less those that spread over the cell. Without spin or spin–orbit coupling each holds two electrons. HSE06's solid reservoirs have r²SCAN+rVV10's cells, which are scaled to its own minimum unless they hold layers, chains or molecules. In a limit that is rich in one of the host's elements, the monolayer sets the other's, and no further compound is considered. A method in which the monolayer is unstable against its elements has no such limits. Heights count from the bent sheet, and nearest atoms are in Å from the defect's middle, with z along the normal. Moments are Hirshfeld's. A small v is a vacancy.", "notes": ["At the charge +2, r²SCAN+rVV10 didn't hold a further hole at the defect.", "At the charge -2, r²SCAN+rVV10 didn't hold a further electron at the defect.", "In the screened hybrid the charge +1 is stable over less than 0.15 eV, which is within the method's error."], "host_values": {"lattice_constants_Å": {"HSE06": [4.091], "r²SCAN+rVV10": [4.064], "rev-vdW-DF2": [4.107]}, "bonds_in_HSE06_Å": {"Ga–Ga": [2.45], "Ga–Te": [2.67]}, "band_gap_eV": {"HSE06": 2.17, "screened hybrid": 2.83, "r²SCAN+rVV10": 1.85, "rev-vdW-DF2": 1.45, "r²SCAN+rVV10 with spin–orbit coupling": 1.71, "G₀W₀ from r²SCAN, on HSE06's structure": 2.87}, "valence_band_from_the_vacuum_eV": {"HSE06": -5.73, "screened hybrid": -6.09, "r²SCAN+rVV10": -5.54, "rev-vdW-DF2": -5.5, "r²SCAN+rVV10 with spin–orbit coupling": -5.41}, "static_screening_length_in_r²SCAN+rVV10_Å": 44.5, "carriers_trapped_by_the_perfect_sheet": {"about": "In the same cells and methods, the sheet with no defect was searched for a pair of holes or of electrons that traps itself, from joined atoms and broken bonds, and in HSE06 for a single carrier, from a few distortions. A positive depth means that they are lower trapped than in the band, and a negative one that the state is metastable. No barrier to trapping was calculated, and none of this was checked against a measurement.", "states": [{"carriers": "a hole", "structure_in_HSE06": "No bond is made or broken. The largest moment is 0.07 μB, on Te.", "transition": "(+1/0)", "above_the_valence_band_eV": {"HSE06": -0.29, "screened hybrid": 0.07}}]}, "formation_energy_eV_per_formula_unit": {"HSE06": -0.93, "r²SCAN+rVV10": -0.72, "rev-vdW-DF2": -0.58}}, "formation_energy_when_neutral_eV": {"from black P and solid Te (P3_121)": {"HSE06": 1.3, "r²SCAN+rVV10": 1.13, "rev-vdW-DF2": 1.05}, "on the two limits": "They are lower bounds, since a guest's own compounds with the host's elements may form first, which can raise them by several eV.", "Ga-rich, with P from black P": {"HSE06": 0.37, "r²SCAN+rVV10": 0.41, "rev-vdW-DF2": 0.48}, "Te-rich, with P from black P": {"HSE06": 1.3, "r²SCAN+rVV10": 1.13, "rev-vdW-DF2": 1.05}}, "charge_with_the_Fermi_level_at_mid_gap": {"HSE06": "-1", "screened hybrid": "-1", "r²SCAN+rVV10": "-1", "rev-vdW-DF2": "0 or -1"}, "charges_stable_within_the_gap": {"HSE06": [0, -1], "screened hybrid": [1, 0, -1]}, "charge_transition_levels": [{"transition": "(+1/0)", "caution": "Some of these results are doubtful; see the notes after them.", "from_the_vacuum_eV": {"HSE06": -5.81, "screened hybrid": -5.83, "r²SCAN+rVV10": -5.67, "rev-vdW-DF2": -5.62, "r²SCAN+rVV10 with spin–orbit coupling": -5.62}, "above_the_valence_band_eV": {"HSE06": -0.08, "screened hybrid": 0.26, "r²SCAN+rVV10": -0.14, "rev-vdW-DF2": -0.13, "r²SCAN+rVV10 with spin–orbit coupling": -0.21}, "below_the_conduction_band_eV": {"HSE06": 2.26, "screened hybrid": 2.58, "r²SCAN+rVV10": 1.98, "rev-vdW-DF2": 1.58, "r²SCAN+rVV10 with spin–orbit coupling": 1.92}, "notes_on_the_results": {"caution": ["In the screened hybrid the perfect sheet's own level for trapped holes is deeper than this one or within 0.2 eV of it, so in this step the defect holds them little better, if at all."]}}, {"transition": "(0/-1)", "from_the_vacuum_eV": {"HSE06": -4.87, "screened hybrid": -4.87, "r²SCAN+rVV10": -4.8, "rev-vdW-DF2": -4.87, "r²SCAN+rVV10 with spin–orbit coupling": -4.78}, "above_the_valence_band_eV": {"HSE06": 0.86, "screened hybrid": 1.22, "r²SCAN+rVV10": 0.74, "rev-vdW-DF2": 0.63, "r²SCAN+rVV10 with spin–orbit coupling": 0.63}, "below_the_conduction_band_eV": {"HSE06": 1.31, "screened hybrid": 1.61, "r²SCAN+rVV10": 1.11, "rev-vdW-DF2": 0.82, "r²SCAN+rVV10 with spin–orbit coupling": 1.08}}], "agreement_of_the_methods": "HSE06, r²SCAN+rVV10 and rev-vdW-DF2 agree on the sign of the formation energy from the elements, and span 0.25 eV, or 19% of the largest. HSE06, screened hybrid, r²SCAN+rVV10 and rev-vdW-DF2 agree on its charge at mid-gap, though a level lies close to there. From the vacuum, the 4 functionals' (+1/0) levels span 0.21 eV, or 10% of HSE06's gap. From the vacuum, the 4 functionals' (0/-1) levels span 0.07 eV, or 3% of HSE06's gap.", "states": [{"charge": 1, "method": "HSE06", "net_spin_μB": 0, "structure": "One P lies 0.56 Å inwards from a site of Te, with 3 Ga at 2.34 Å.", "Bader_charges_e": ["P -0.74"], "one_electron_levels_in_the_gap_eV": {"HSE06": ["0.42: empty, 42% on Te, 34% on Ga, 24% on P"], "r²SCAN+rVV10 with spin–orbit coupling": ["0.16 (×2): empty"]}, "charge_correction_eV": 0.65, "nearest_atoms": ["P 0.00 0.00 1.90", "Ga 0.00 -2.24 1.24", "Ga -1.94 1.12 1.24", "Ga 1.94 1.12 1.24", "Ga 0.00 -2.36 -1.29", "Ga -2.04 1.18 -1.29", "Ga 2.05 1.18 -1.29", "Te -2.03 3.51 2.40", "Te 4.05 0.00 2.41", "Te 2.03 3.51 2.41", "Te 2.03 -3.51 2.41", "Te -4.06 0.00 2.40", "Te -2.03 -3.51 2.41"]}, {"charge": 0, "method": "HSE06", "net_spin_μB": 1, "structure": "One P lies 0.44 Å inwards from a site of Te, with 3 Ga at 2.36 Å.", "largest_moments_μB": ["P 0.46"], "Bader_charges_e": ["P -0.76"], "one_electron_levels_in_the_gap_eV": {"HSE06": ["0.09: up, filled, 53% on Te, 35% on Ga, 12% on P", "0.86: down, empty, 39% on P, 32% on Ga, 29% on Te"], "r²SCAN+rVV10 with spin–orbit coupling": ["0.08: filled", "0.44: empty"]}, "nearest_atoms": ["P 0.00 0.00 2.01", "Ga 0.00 -2.22 1.22", "Ga -1.92 1.11 1.22", "Ga 1.92 1.11 1.22", "Ga 0.00 -2.34 -1.26", "Ga -2.03 1.17 -1.26", "Ga 2.03 1.17 -1.26", "Te -2.02 3.50 2.44", "Te 2.02 -3.50 2.44", "Te 4.04 0.00 2.44", "Te 2.02 3.50 2.44", "Te -4.04 0.00 2.44", "Te -2.02 -3.50 2.44"]}, {"charge": -1, "method": "HSE06", "net_spin_μB": 0, "structure": "One P lies 0.10 Å inwards from a site of Te, with 3 Ga at 2.36 Å. Around a taken site of Te, Ga–Ga has closed from 4.09 to 3.59 Å (×3).", "Bader_charges_e": ["P -0.84"], "one_electron_levels_in_the_gap_eV": {"HSE06": ["0.04 (×2): filled, 62% on Te, 38% on Ga", "0.33: filled, 43% on Te, 35% on Ga, 22% on P"], "r²SCAN+rVV10 with spin–orbit coupling": ["0.27 (×2): filled"]}, "charge_correction_eV": 0.67, "nearest_atoms": ["P 0.00 0.00 2.38", "Ga 0.00 -2.07 1.26", "Ga -1.79 1.04 1.26", "Ga 1.79 1.04 1.25", "Te 4.02 0.00 2.45", "Te -2.01 3.48 2.45", "Te 2.01 -3.48 2.45", "Te 2.01 3.48 2.45", "Te -4.02 0.00 2.45", "Te -2.01 -3.48 2.45"]}], "run_times": ["r²SCAN+rVV10 single point in our DFT code (36 atoms): 15 s on 4 vCPUs (AMD EPYC).", "r²SCAN+rVV10 rough relaxations of the search, up to eight in turn, in our DFT code, 17 runs (36 atoms): 29 to 2,365 s each on 4 vCPUs (AMD EPYC, Intel Xeon).", "relaxations with a learned potential, and not DFT (36 atoms): 10 s on one shared H100.", "relaxations with the learned potential PET-MAD, and not DFT (36 atoms): 60 s on 16 vCPUs (Intel Xeon).", "r²SCAN+rVV10 single point in our DFT code, 5 runs (144 atoms): 76 to 306 s each on 16 vCPUs (AMD EPYC, Intel Xeon).", "r²SCAN+rVV10 relaxation in our DFT code, in which at least one calculation stopped for want of memory, 2 runs (144 atoms): 269 to 553 s each on 16 vCPUs (Intel Xeon).", "r²SCAN+rVV10 relaxation in our DFT code, 2 runs (144 atoms): 28 to 31 s each on one H100.", "r²SCAN+rVV10 relaxation in our DFT code, 3 runs (144 atoms): 166 to 605 s each on 16 vCPUs (Intel Xeon).", "HSE06 single point in our DFT code (144 atoms): 19 s on one H200.", "HSE06 relaxation in our DFT code, 7 runs (144 atoms): 16 to 28 s each on one H100.", "HSE06 search for a lower electronic state in our DFT code, 3 runs (144 atoms): 50 to 68 s each on one H100.", "r²SCAN+rVV10 search for a lower electronic state in our DFT code, 2 runs (144 atoms): 545 to 885 s each on 16 vCPUs (AMD EPYC, Intel Xeon).", "screened hybrid single point in our DFT code (144 atoms): 62 s on one H200.", "screened hybrid single point with a search for a lower electronic state in our DFT code, 3 runs (144 atoms): 78 to 180 s each on one H100.", "rev-vdW-DF2 single point in our DFT code (144 atoms): 58 s on 16 vCPUs (AMD EPYC).", "rev-vdW-DF2 relaxation with a search for a lower electronic state in our DFT code, 3 runs (144 atoms): 253 to 390 s each on 16 vCPUs (AMD EPYC, Intel Xeon).", "r²SCAN+rVV10 spin–orbit single point in our DFT code (144 atoms): 23 s on one H200.", "r²SCAN+rVV10 spin–orbit single point with a search for a lower electronic state in our DFT code, 3 runs (144 atoms): 18 to 58 s each on one H100.", "r²SCAN+rVV10 search for a lower electronic state in our DFT code, in which at least one calculation stopped for want of memory (144 atoms): 738 s on 16 vCPUs (Intel Xeon).", "r²SCAN+rVV10 search for a lower electronic state in our DFT code (144 atoms): 17 s on one H100."]}